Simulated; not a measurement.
{"material": "TiRu on Ge(111)", "family": "metallic compounds on silicon and germanium", "design": {"semiconductor": "Ge", "face": "(111)", "contact": "TiRu"}, "name": "TiRu on Ge(111)", "semiconductor": "Ge", "semiconductor_face": "(111)", "contact": "TiRu", "contact_structure": "relaxed from COD 1537946", "contact_space_group": "Pm-3m", "spin": "none, so any magnetic order is left out", "terminating_element": null, "segregated_element": null, "method": "Periodic cells of alternating semiconductor and contact, each with two interfaces and its own orientation of the contact, which takes the strain. The learned potential PET-MAD chose each cell's endings and arrangement. Our DFT code then relaxed all but the semiconductor's middle in r²SCAN (PAW, 480 eV). A barrier joins r²SCAN's Fermi level to the bulk's HSE06 band edges through the electrostatic potential in that middle, with spin–orbit coupling in the valence edge. It and the interface energy are means of the cell's two interfaces. The interface energy is against the bulk semiconductor and the strained contact, whose strain energy is the learned potential's, at the chemical potentials given, and against the pure element for any added atoms. A relaxation has settled once its forces are under 0.12 eV/Å and the next step promises under 0.03 eV, or once they are under 0.35 eV/Å and two steps have gained under 0.03 eV.", "check_against_measurements": {"summary": "This method failed its comparison with measurements on such contacts. Against published barriers of 12 compound contacts on Si and Ge, half of them sputtered nitrides and most with one reading, it was 0.30 eV off (root mean square). The difference between two contacts was 0.36 eV off, which is worse than the 0.26 eV of predicting none, and had the right sign in only 7 of 18 pairs that differ by 0.2 eV or more. Three of the nitrides, including the worst miss, had an amorphous layer at the interface, which the calculation lacks, but it fails without them too. SiGe and interface energies are unchecked. So these values are this method's, and aren't known to be a real contact's.", "properties": {}}, "known_limit": "In the comparison with measurements, six of the seven contacts on Ge whose electron barriers were calculated under 0.35 eV measure 0.49 to 0.60 eV. So a low calculated electron barrier on Ge, or a high one for holes, is probably not a real contact's.", "notes": ["every interface is clean and at 0 K; the search lets the outer 3 to 4 Å of each crystal mix, which for a reactive metal can take up most or all of the contact, as that may be only 11 Å thick", "the search is short and can miss the lowest arrangement, and the barriers have no image lowering or band bending", "the k-mesh is shifted to leave out the zone's centre, so states at a band's very edge aren't sampled; a negative barrier means that the Fermi level lies in the band, and its size is rough", "VASP supplied the band edges' small steps from the k-mesh to the true extrema, and the spin–orbit shift"], "caution": "Some of these results are doubtful; see the notes after them.", "electron_barrier_eV": 0.53, "hole_barrier_eV": 0.12, "hse06_band_gap_eV": 0.65, "interface_energy_J_per_m2": 1.13, "values_are": "means over the cells", "cells_without_a_result": 0, "barrier_standard_error_eV": 0.1, "barrier_standard_error_is": "from these cells' scatter", "chemical_potentials_against_the_elements_eV": {"Ge": 0.0, "Ti": -0.85, "Ru": -0.85}, "cells": [{"contact_face": "(210)", "contact_strains_percent": [1.4, -1.8], "area_angstrom2": 83.7, "formula": "Ge92Ru37Ti32", "electron_barrier_eV": 0.72, "hole_barrier_eV": -0.07, "interface_energy_J_per_m2": 1.06, "rough_electron_barriers_at_the_semiconductors_upper_and_lower_faces_from_the_field_in_its_middle_eV": [0.58, 0.87], "k_mesh": [4, 2, 1], "largest_force_eV_per_angstrom": 0.039, "relaxation_settled": true, "thickest_mixed_layer_angstrom": 0.9, "contact_atoms": 69, "contact_atoms_over_3.6_angstrom_from_the_semiconductors": 36, "structure_from_the_learned_potential": {"lattice_angstrom": [[0.0, 6.951, 0.0], [-12.04, 0.0, 0.0], [5.507, -1.6, 36.747]], "species": ["Ru", "Ru", "Ru", "Ru", "Ti", "Ti", "Ti", "Ti", "Ru", "Ru", "Ru", "Ru", "Ti", "Ti", "Ti", "Ti", "Ru", "Ru", "Ru", "Ru", "Ge", "Ge", "Ge", "Ge", "Ru", "Ge", "Ge", "Ge", "Ge", "Ge", "Ge", "Ge", "Ge", "Ge", "Ge", "Ge", "Ge", "Ge", "Ge", "Ge", "Ge", "Ge", "Ge", "Ge", "Ge", "Ge", "Ge", "Ge", "Ge", "Ge", "Ge", "Ge", "Ge", "Ge", "Ge", "Ge", "Ge", "Ge", "Ge", "Ge", "Ge", "Ge", "Ge", "Ge", "Ge", "Ge", "Ge", "Ge", "Ge", "Ge", "Ge", "Ge", "Ge", "Ge", "Ge", "Ge", "Ge", "Ge", "Ge", "Ge", "Ge", "Ge", "Ge", "Ge", "Ge", "Ge", "Ge", "Ge", "Ge", "Ge", "Ge", "Ge", "Ge", "Ge", "Ge", "Ge", "Ge", "Ge", "Ge", "Ge", "Ge", "Ge", "Ge", "Ge", "Ge", "Ge", "Ge", "Ge", "Ge", "Ge", "Ge", "Ge", "Ge", "Ru", "Ru", "Ru", "Ru", "Ti", "Ti", "Ti", "Ti", "Ru", "Ru", "Ru", "Ru", "Ti", "Ti", "Ti", "Ti", "Ru", "Ru", "Ru", "Ru", "Ti", "Ti", "Ti", "Ti", "Ru", "Ru", "Ru", "Ru", "Ti", "Ti", "Ti", "Ti", "Ru", "Ru", "Ru", "Ru", "Ti", "Ti", "Ti", "Ti", "Ru", "Ru", "Ru", "Ru", "Ti", "Ti", "Ti", "Ti"], "cartesian_positions_angstrom": [[-1.998, 4.596, -15.595], [-5.0, 4.589, -15.582], [-11.035, 4.585, -15.579], [-8.018, 4.604, -15.572], [-0.483, 2.52, -14.972], [-3.518, 2.522, -14.976], [-6.523, 2.522, -14.905], [-9.518, 2.519, -14.907], [-2.001, 0.404, -14.366], [-5.027, 0.413, -14.323], [-11.012, 0.411, -14.322], [-8.019, 0.433, -14.283], [-6.478, 5.334, -13.488], [-9.566, 5.334, -13.487], [-3.498, 5.32, -13.449], [-0.51, 5.32, -13.448], [-2.0, 3.109, -12.973], [-5.033, 3.086, -12.857], [-11.005, 3.085, -12.856], [-8.02, 3.238, -12.826], [-0.49, 1.083, -12.461], [-3.508, 1.082, -12.461], [-6.542, 1.069, -12.308], [-9.494, 1.072, -12.308], [-8.02, 6.123, -11.518], [-3.462, 3.855, -11.047], [-0.533, 3.859, -11.047], [-6.47, 4.164, -10.988], [-9.573, 4.167, -10.986], [-0.77, 6.372, -10.713], [-3.23, 6.369, -10.713], [-8.021, 6.806, -9.025], [-2.002, 3.464, -8.761], [-6.082, 3.505, -8.615], [-9.962, 3.506, -8.615], [-12.022, 6.937, -8.495], [-4.022, 6.937, -8.497], [-9.912, 1.121, -7.905], [-6.133, 1.12, -7.906], [-2.003, 1.184, -7.765], [-4.019, 4.596, -7.748], [-12.024, 4.596, -7.747], [-8.022, 4.694, -7.73], [-6.02, 1.158, -5.325], [-8.027, 4.634, -5.325], [-2.007, 1.158, -5.325], [-4.013, 4.634, -5.325], [-10.033, 1.158, -5.325], [0.0, 4.634, -5.325], [-4.013, 2.317, -4.506], [-6.02, 5.793, -4.506], [0.0, 2.317, -4.506], [-2.007, 5.793, -4.506], [-8.027, 2.317, -4.506], [-10.033, 5.793, -4.506], [-4.013, 2.317, -2.048], [-6.02, 5.793, -2.048], [0.0, 2.317, -2.048], [-2.007, 5.793, -2.048], [-8.027, 2.317, -2.048], [-10.033, 5.793, -2.048], [-2.007, 3.476, -1.229], [-4.013, 6.951, -1.229], [-10.033, 3.476, -1.229], [0.0, 6.951, -1.229], [-6.02, 3.476, -1.229], [-8.027, 6.951, -1.229], [-2.007, 3.476, 1.229], [-4.013, 6.951, 1.229], [-10.033, 3.476, 1.229], [0.0, 6.951, 1.229], [-6.02, 3.476, 1.229], [-8.027, 6.951, 1.229], [0.0, 4.634, 2.048], [-2.007, 1.158, 2.048], [-8.027, 4.634, 2.048], [-10.033, 1.158, 2.048], [-4.013, 4.634, 2.048], [-6.02, 1.158, 2.048], [0.0, 4.634, 4.506], [-2.007, 1.158, 4.506], [-8.027, 4.634, 4.506], [-10.033, 1.158, 4.506], [-4.013, 4.634, 4.506], [-6.02, 1.158, 4.506], [-10.033, 5.793, 5.325], [0.0, 2.317, 5.325], [-6.02, 5.793, 5.325], [-8.027, 2.317, 5.325], [-2.007, 5.793, 5.325], [-4.013, 2.317, 5.325], [-10.036, 5.817, 7.715], [-2.006, 5.806, 7.749], [-6.025, 5.805, 7.75], [-0.041, 2.265, 7.861], [-4.015, 2.333, 7.863], [-7.992, 2.267, 7.862], [-10.037, 3.484, 8.451], [-4.016, 6.928, 8.612], [-12.039, 6.852, 8.694], [-8.034, 6.853, 8.693], [-2.021, 3.539, 8.678], [-6.011, 3.539, 8.681], [-10.04, 4.155, 10.743], [-11.939, 5.848, 11.036], [-8.142, 5.848, 11.034], [-4.012, 6.47, 11.039], [-6.024, 4.302, 11.082], [-2.014, 4.294, 11.082], [-4.013, 2.292, 12.376], [-7.001, 2.276, 12.373], [-1.03, 2.276, 12.378], [-10.038, 2.283, 12.388], [-2.538, 0.304, 12.964], [-5.496, 0.304, 12.963], [-8.512, 0.364, 12.998], [-11.561, 0.364, 13.0], [-4.018, 4.934, 13.22], [-10.038, 5.153, 13.297], [-7.008, 5.114, 13.466], [-1.029, 5.112, 13.469], [-11.553, 3.083, 14.303], [-8.52, 3.085, 14.3], [-2.518, 3.016, 14.353], [-5.513, 3.018, 14.347], [-4.016, 0.856, 14.88], [-10.038, 0.945, 14.927], [-0.996, 0.932, 14.941], [-7.039, 0.934, 14.936], [-5.518, 5.775, 15.586], [-2.513, 5.774, 15.59], [-11.539, 5.81, 15.593], [-8.534, 5.812, 15.59], [-10.037, 3.752, 16.264], [-7.028, 3.731, 16.302], [-4.017, 3.716, 16.294], [-1.007, 3.729, 16.309], [-11.542, 1.628, 17.012], [-8.532, 1.629, 17.005], [-5.519, 1.608, 17.019], [-2.512, 1.605, 17.03], [-10.038, 6.5, 17.671], [-7.024, 6.492, 17.67], [-4.017, 6.485, 17.675], [-1.011, 6.491, 17.677], [-11.542, 4.404, 18.371], [-8.532, 4.404, 18.365], [-5.518, 4.394, 18.376], [-2.513, 4.395, 18.38], [-10.037, 2.315, 19.035], [-7.026, 2.304, 19.041], [-4.018, 2.296, 19.056], [-1.009, 2.3, 19.057], [-11.546, 0.237, 19.737], [-8.531, 0.237, 19.722], [-5.514, 0.23, 19.739], [-2.512, 0.228, 19.758], [-10.041, 5.069, 20.412], [-7.023, 5.065, 20.414], [-4.016, 5.076, 20.417], [-1.009, 5.079, 20.417]]}, "structure_relaxed_in_r2scan": {"lattice_angstrom": [[0.0, 6.951, 0.0], [-12.04, 0.0, 0.0], [5.507, -1.6, 36.722]], "species": ["Ru", "Ru", "Ru", "Ru", "Ti", "Ti", "Ti", "Ti", "Ru", "Ru", "Ru", "Ru", "Ti", "Ti", "Ti", "Ti", "Ru", "Ru", "Ru", "Ru", "Ge", "Ge", "Ge", "Ge", "Ru", "Ge", "Ge", "Ge", "Ge", "Ge", "Ge", "Ge", "Ge", "Ge", "Ge", "Ge", "Ge", "Ge", "Ge", "Ge", "Ge", "Ge", "Ge", "Ge", "Ge", "Ge", "Ge", "Ge", "Ge", "Ge", "Ge", "Ge", "Ge", "Ge", "Ge", "Ge", "Ge", "Ge", "Ge", "Ge", "Ge", "Ge", "Ge", "Ge", "Ge", "Ge", "Ge", "Ge", "Ge", "Ge", "Ge", "Ge", "Ge", "Ge", "Ge", "Ge", "Ge", "Ge", "Ge", "Ge", "Ge", "Ge", "Ge", "Ge", "Ge", "Ge", "Ge", "Ge", "Ge", "Ge", "Ge", "Ge", "Ge", "Ge", "Ge", "Ge", "Ge", "Ge", "Ge", "Ge", "Ge", "Ge", "Ge", "Ge", "Ge", "Ge", "Ge", "Ge", "Ge", "Ge", "Ge", "Ge", "Ge", "Ru", "Ru", "Ru", "Ru", "Ti", "Ti", "Ti", "Ti", "Ru", "Ru", "Ru", "Ru", "Ti", "Ti", "Ti", "Ti", "Ru", "Ru", "Ru", "Ru", "Ti", "Ti", "Ti", "Ti", "Ru", "Ru", "Ru", "Ru", "Ti", "Ti", "Ti", "Ti", "Ru", "Ru", "Ru", "Ru", "Ti", "Ti", "Ti", "Ti", "Ru", "Ru", "Ru", "Ru", "Ti", "Ti", "Ti", "Ti"], "cartesian_positions_angstrom": [[-1.999, 4.627, -15.618], [-5.003, 4.615, -15.6], [-11.034, 4.615, -15.606], [-8.019, 4.626, -15.585], [-0.478, 2.525, -14.994], [-3.518, 2.528, -14.993], [-6.523, 2.53, -14.916], [-9.515, 2.53, -14.925], [-1.999, 0.404, -14.369], [-5.024, 0.407, -14.321], [-11.013, 0.405, -14.329], [-8.02, 0.436, -14.288], [-6.454, 5.35, -13.475], [-9.585, 5.348, -13.478], [-3.48, 5.37, -13.492], [-0.517, 5.37, -13.498], [-1.997, 3.123, -13.005], [-5.032, 3.108, -12.864], [-11.003, 3.103, -12.869], [-8.019, 3.227, -12.84], [-0.496, 1.122, -12.444], [-3.498, 1.126, -12.44], [-6.544, 1.09, -12.284], [-9.496, 1.089, -12.285], [-8.023, 6.096, -11.567], [-3.435, 3.908, -11.092], [-0.556, 3.911, -11.098], [-6.5, 4.108, -10.994], [-9.541, 4.106, -10.994], [-0.771, 6.413, -10.693], [-3.225, 6.414, -10.691], [-8.025, 6.804, -9.039], [-2.01, 3.485, -8.733], [-6.09, 3.492, -8.609], [-9.96, 3.491, -8.611], [-12.014, 6.935, -8.464], [-4.034, 6.934, -8.465], [-9.899, 1.103, -7.898], [-6.15, 1.102, -7.899], [-2.005, 1.172, -7.767], [-4.032, 4.594, -7.745], [-12.021, 4.593, -7.748], [-8.026, 4.702, -7.728], [-6.02, 1.158, -5.325], [-8.027, 4.634, -5.325], [-2.007, 1.158, -5.325], [-4.013, 4.634, -5.325], [-10.033, 1.158, -5.325], [0.0, 4.634, -5.325], [-4.013, 2.317, -4.506], [-6.02, 5.793, -4.506], [0.0, 2.317, -4.506], [-2.007, 5.793, -4.506], [-8.027, 2.317, -4.506], [-10.033, 5.793, -4.506], [-4.013, 2.317, -2.048], [-6.02, 5.793, -2.048], [0.0, 2.317, -2.048], [-2.007, 5.793, -2.048], [-8.027, 2.317, -2.048], [-10.033, 5.793, -2.048], [-2.007, 3.476, -1.229], [-4.013, 6.951, -1.229], [-10.033, 3.476, -1.229], [0.0, 6.951, -1.229], [-6.02, 3.476, -1.229], [-8.027, 6.951, -1.229], [-2.007, 3.476, 1.229], [-4.013, 6.951, 1.229], [-10.033, 3.476, 1.229], [0.0, 6.951, 1.229], [-6.02, 3.476, 1.229], [-8.027, 6.951, 1.229], [0.0, 4.634, 2.048], [-2.007, 1.158, 2.048], [-8.027, 4.634, 2.048], [-10.033, 1.158, 2.048], [-4.013, 4.634, 2.048], [-6.02, 1.158, 2.048], [0.0, 4.634, 4.506], [-2.007, 1.158, 4.506], [-8.027, 4.634, 4.506], [-10.033, 1.158, 4.506], [-4.013, 4.634, 4.506], [-6.02, 1.158, 4.506], [-10.033, 5.793, 5.325], [0.0, 2.317, 5.325], [-6.02, 5.793, 5.325], [-8.027, 2.317, 5.325], [-2.007, 5.793, 5.325], [-4.013, 2.317, 5.325], [-10.036, 5.805, 7.711], [-2.006, 5.801, 7.748], [-6.025, 5.801, 7.748], [-0.038, 2.263, 7.86], [-4.015, 2.331, 7.864], [-7.995, 2.263, 7.859], [-10.036, 3.467, 8.438], [-4.015, 6.922, 8.622], [-12.036, 6.841, 8.686], [-8.036, 6.84, 8.684], [-2.017, 3.528, 8.657], [-6.014, 3.526, 8.653], [-10.042, 4.174, 10.722], [-11.92, 5.848, 11.013], [-8.162, 5.848, 11.01], [-4.018, 6.433, 11.048], [-6.089, 4.243, 11.05], [-1.962, 4.251, 11.055], [-4.01, 2.252, 12.29], [-7.044, 2.249, 12.299], [-0.99, 2.254, 12.308], [-10.038, 2.285, 12.339], [-2.533, 0.323, 12.968], [-5.495, 0.327, 12.963], [-8.505, 0.367, 12.978], [-11.571, 0.366, 12.983], [-4.014, 4.938, 13.217], [-10.037, 5.09, 13.313], [-7.021, 5.102, 13.461], [-1.012, 5.097, 13.47], [-11.56, 3.086, 14.289], [-8.514, 3.088, 14.281], [-2.524, 3.05, 14.3], [-5.507, 3.051, 14.289], [-4.015, 0.879, 14.869], [-10.037, 0.943, 14.91], [-1.003, 0.941, 14.933], [-7.03, 0.944, 14.923], [-5.518, 5.775, 15.577], [-2.512, 5.773, 15.584], [-11.54, 5.799, 15.58], [-8.534, 5.799, 15.569], [-10.036, 3.754, 16.262], [-7.025, 3.738, 16.284], [-4.017, 3.722, 16.262], [-1.007, 3.735, 16.299], [-11.543, 1.632, 17.001], [-8.533, 1.634, 16.989], [-5.519, 1.625, 16.991], [-2.511, 1.624, 17.008], [-10.036, 6.504, 17.629], [-7.026, 6.501, 17.624], [-4.016, 6.491, 17.624], [-1.008, 6.497, 17.64], [-11.544, 4.411, 18.351], [-8.532, 4.415, 18.336], [-5.517, 4.408, 18.346], [-2.512, 4.411, 18.358], [-10.038, 2.329, 19.024], [-7.025, 2.325, 19.026], [-4.014, 2.322, 19.04], [-1.008, 2.318, 19.052], [-11.549, 0.25, 19.706], [-8.531, 0.252, 19.687], [-5.514, 0.249, 19.696], [-2.512, 0.243, 19.726], [-10.044, 5.087, 20.364], [-7.019, 5.088, 20.358], [-4.01, 5.09, 20.39], [-1.013, 5.092, 20.394]]}}, {"contact_face": "(210)", "contact_strains_percent": [1.4, -1.8], "area_angstrom2": 83.7, "formula": "Ge91Ru37Ti35", "electron_barrier_eV": 0.5, "hole_barrier_eV": 0.15, "interface_energy_J_per_m2": 1.06, "rough_electron_barriers_at_the_semiconductors_upper_and_lower_faces_from_the_field_in_its_middle_eV": [0.59, 0.42], "depth_of_the_deepest_atom_whose_bonding_differs_from_the_bulks_angstrom": 4.0, "k_mesh": [4, 2, 1], "largest_force_eV_per_angstrom": 0.053, "relaxation_settled": true, "thickest_mixed_layer_angstrom": 2.5, "contact_atoms": 72, "contact_atoms_over_3.6_angstrom_from_the_semiconductors": 34, "structure_from_the_learned_potential": {"lattice_angstrom": [[0.0, 6.951, 0.0], [-12.04, 0.0, 0.0], [0.737, -2.107, 36.569]], "species": ["Ru", "Ru", "Ru", "Ru", "Ti", "Ti", "Ti", "Ti", "Ru", "Ru", "Ru", "Ru", "Ti", "Ti", "Ti", "Ti", "Ru", "Ru", "Ru", "Ru", "Ge", "Ge", "Ge", "Ge", "Ru", "Ge", "Ge", "Ge", "Ge", "Ge", "Ge", "Ti", "Ge", "Ge", "Ge", "Ge", "Ge", "Ge", "Ge", "Ge", "Ge", "Ge", "Ge", "Ge", "Ge", "Ge", "Ge", "Ge", "Ge", "Ge", "Ge", "Ge", "Ge", "Ge", "Ge", "Ge", "Ge", "Ge", "Ge", "Ge", "Ge", "Ge", "Ge", "Ge", "Ge", "Ge", "Ge", "Ge", "Ge", "Ge", "Ge", "Ge", "Ge", "Ge", "Ge", "Ge", "Ge", "Ge", "Ge", "Ge", "Ge", "Ge", "Ge", "Ge", "Ge", "Ge", "Ge", "Ge", "Ge", "Ge", "Ge", "Ge", "Ge", "Ge", "Ge", "Ge", "Ge", "Ge", "Ge", "Ge", "Ge", "Ge", "Ge", "Ge", "Ge", "Ge", "Ge", "Ge", "Ti", "Ge", "Ge", "Ti", "Ti", "Ge", "Ge", "Ru", "Ru", "Ru", "Ru", "Ti", "Ti", "Ti", "Ge", "Ru", "Ru", "Ru", "Ru", "Ti", "Ti", "Ti", "Ti", "Ru", "Ru", "Ru", "Ru", "Ti", "Ti", "Ti", "Ti", "Ru", "Ru", "Ru", "Ru", "Ti", "Ti", "Ti", "Ti", "Ru", "Ru", "Ru", "Ru", "Ti", "Ti", "Ti", "Ti", "Ru", "Ru", "Ru", "Ru", "Ti", "Ti", "Ti", "Ti"], "cartesian_positions_angstrom": [[-8.948, 5.662, -15.682], [-11.955, 5.66, -15.655], [-5.933, 5.661, -15.64], [-2.919, 5.675, -15.64], [-10.438, 0.779, -15.057], [-1.434, 0.783, -15.028], [-7.428, 0.799, -14.985], [-4.434, 0.798, -14.96], [-11.964, 2.891, -14.41], [-8.927, 2.891, -14.394], [-2.947, 2.896, -14.374], [-5.946, 2.888, -14.299], [-7.47, 4.941, -13.577], [-4.385, 4.944, -13.519], [-10.446, 4.956, -13.535], [-1.41, 4.937, -13.503], [-11.953, 0.177, -13.02], [-8.91, 0.167, -12.968], [-5.925, 0.11, -12.911], [-2.939, 0.219, -12.9], [-10.457, 2.221, -12.574], [-1.446, 2.206, -12.511], [-4.458, 2.268, -12.334], [-7.437, 2.313, -12.323], [-5.888, 4.237, -11.54], [-10.474, 6.303, -11.116], [-7.439, 6.142, -11.102], [-1.343, 6.344, -11.079], [-4.37, 6.195, -11.03], [-1.187, 3.829, -10.744], [-10.753, 3.85, -10.725], [-9.089, 1.418, -10.471], [-5.963, 3.517, -9.033], [-0.181, 6.825, -8.757], [-4.101, 6.872, -8.646], [-7.947, 6.882, -8.628], [-2.046, 3.423, -8.509], [-9.98, 3.437, -8.439], [-6.01, 1.255, -7.857], [-10.157, 1.022, -7.824], [-7.89, 4.562, -7.795], [-2.094, 1.078, -7.792], [-4.099, 4.586, -7.783], [-0.038, 4.58, -7.708], [-6.02, 1.158, -5.325], [-8.027, 4.634, -5.325], [-2.007, 1.158, -5.325], [-4.013, 4.634, -5.325], [-10.033, 1.158, -5.325], [0.0, 4.634, -5.325], [-4.013, 2.317, -4.506], [-6.02, 5.793, -4.506], [0.0, 2.317, -4.506], [-2.007, 5.793, -4.506], [-8.027, 2.317, -4.506], [-10.033, 5.793, -4.506], [-4.013, 2.317, -2.048], [-6.02, 5.793, -2.048], [0.0, 2.317, -2.048], [-2.007, 5.793, -2.048], [-8.027, 2.317, -2.048], [-10.033, 5.793, -2.048], [-2.007, 3.476, -1.229], [-4.013, 6.951, -1.229], [-10.033, 3.476, -1.229], [0.0, 6.951, -1.229], [-6.02, 3.476, -1.229], [-8.027, 6.951, -1.229], [-2.007, 3.476, 1.229], [-4.013, 6.951, 1.229], [-10.033, 3.476, 1.229], [0.0, 6.951, 1.229], [-6.02, 3.476, 1.229], [-8.027, 6.951, 1.229], [0.0, 4.634, 2.048], [-2.007, 1.158, 2.048], [-8.027, 4.634, 2.048], [-10.033, 1.158, 2.048], [-4.013, 4.634, 2.048], [-6.02, 1.158, 2.048], [0.0, 4.634, 4.506], [-2.007, 1.158, 4.506], [-8.027, 4.634, 4.506], [-10.033, 1.158, 4.506], [-4.013, 4.634, 4.506], [-6.02, 1.158, 4.506], [-10.033, 5.793, 5.325], [0.0, 2.317, 5.325], [-6.02, 5.793, 5.325], [-8.027, 2.317, 5.325], [-2.007, 5.793, 5.325], [-4.013, 2.317, 5.325], [-5.975, 5.692, 7.763], [-2.022, 5.748, 7.762], [-4.166, 2.374, 7.79], [-0.019, 2.368, 7.798], [-8.008, 2.442, 7.811], [-9.989, 5.762, 7.853], [-4.002, 0.024, 8.474], [-7.884, 0.083, 8.518], [-0.032, 0.004, 8.52], [-2.098, 3.4, 8.62], [-10.04, 3.487, 8.852], [-6.086, 3.527, 8.982], [-9.744, 6.897, 10.73], [-6.87, 0.115, 10.842], [-3.635, 0.318, 10.856], [-0.744, 0.164, 10.877], [-11.138, 2.202, 10.972], [-2.187, 2.568, 11.039], [-8.326, 2.35, 11.38], [-9.738, 4.423, 11.762], [-6.557, 4.227, 11.786], [-0.422, 4.317, 12.032], [-3.816, 4.293, 12.072], [-5.211, 6.342, 12.646], [-2.158, 6.142, 12.627], [-8.209, 6.224, 12.741], [-11.192, 6.391, 12.766], [-3.699, 1.546, 13.181], [-0.682, 1.506, 13.244], [-6.711, 1.437, 13.295], [-9.772, 1.458, 13.472], [-8.199, 3.518, 13.947], [-2.182, 3.527, 14.0], [-5.228, 3.544, 13.999], [-11.176, 3.543, 14.022], [-3.701, 5.648, 14.671], [-6.701, 5.594, 14.7], [-0.678, 5.612, 14.7], [-9.706, 5.612, 14.73], [-2.194, 0.758, 15.308], [-5.189, 0.774, 15.35], [-8.199, 0.746, 15.392], [-11.243, 0.758, 15.426], [-3.691, 2.842, 16.04], [-6.702, 2.832, 16.066], [-9.706, 2.821, 16.068], [-0.69, 2.834, 16.071], [-2.19, 4.937, 16.742], [-5.194, 4.941, 16.757], [-8.207, 4.914, 16.749], [-11.217, 4.919, 16.755], [-3.695, 0.07, 17.437], [-6.697, 0.064, 17.444], [-9.715, 0.057, 17.463], [-0.691, 0.064, 17.445], [-2.194, 2.161, 18.12], [-5.197, 2.161, 18.124], [-8.207, 2.154, 18.128], [-11.22, 2.16, 18.136], [-3.695, 4.254, 18.815], [-6.7, 4.245, 18.814], [-9.715, 4.233, 18.802], [-0.687, 4.244, 18.809], [-2.198, 6.321, 19.493], [-5.195, 6.33, 19.513], [-8.203, 6.315, 19.483], [-11.223, 6.316, 19.482], [-3.699, 1.48, 20.191], [-6.701, 1.477, 20.176], [-9.712, 1.486, 20.178], [-0.695, 1.486, 20.183]]}, "structure_relaxed_in_r2scan": {"lattice_angstrom": [[0.0, 6.951, 0.0], [-12.04, 0.0, 0.0], [0.722, -2.121, 36.539]], "species": ["Ru", "Ru", "Ru", "Ru", "Ti", "Ti", "Ti", "Ti", "Ru", "Ru", "Ru", "Ru", "Ti", "Ti", "Ti", "Ti", "Ru", "Ru", "Ru", "Ru", "Ge", "Ge", "Ge", "Ge", "Ru", "Ge", "Ge", "Ge", "Ge", "Ge", "Ge", "Ti", "Ge", "Ge", "Ge", "Ge", "Ge", "Ge", "Ge", "Ge", "Ge", "Ge", "Ge", "Ge", "Ge", "Ge", "Ge", "Ge", "Ge", "Ge", "Ge", "Ge", "Ge", "Ge", "Ge", "Ge", "Ge", "Ge", "Ge", "Ge", "Ge", "Ge", "Ge", "Ge", "Ge", "Ge", "Ge", "Ge", "Ge", "Ge", "Ge", "Ge", "Ge", "Ge", "Ge", "Ge", "Ge", "Ge", "Ge", "Ge", "Ge", "Ge", "Ge", "Ge", "Ge", "Ge", "Ge", "Ge", "Ge", "Ge", "Ge", "Ge", "Ge", "Ge", "Ge", "Ge", "Ge", "Ge", "Ge", "Ge", "Ge", "Ge", "Ge", "Ge", "Ge", "Ge", "Ge", "Ge", "Ti", "Ge", "Ge", "Ti", "Ti", "Ge", "Ge", "Ru", "Ru", "Ru", "Ru", "Ti", "Ti", "Ti", "Ge", "Ru", "Ru", "Ru", "Ru", "Ti", "Ti", "Ti", "Ti", "Ru", "Ru", "Ru", "Ru", "Ti", "Ti", "Ti", "Ti", "Ru", "Ru", "Ru", "Ru", "Ti", "Ti", "Ti", "Ti", "Ru", "Ru", "Ru", "Ru", "Ti", "Ti", "Ti", "Ti", "Ru", "Ru", "Ru", "Ru", "Ti", "Ti", "Ti", "Ti"], "cartesian_positions_angstrom": [[-8.934, 5.658, -15.682], [-11.947, 5.653, -15.661], [-5.92, 5.659, -15.639], [-2.908, 5.666, -15.65], [-10.417, 0.79, -15.059], [-1.422, 0.795, -15.033], [-7.416, 0.809, -14.985], [-4.429, 0.812, -14.971], [-11.953, 2.907, -14.403], [-8.916, 2.928, -14.387], [-2.929, 2.928, -14.368], [-5.932, 2.904, -14.304], [-7.466, 4.95, -13.549], [-4.359, 4.946, -13.517], [-10.429, 4.95, -13.584], [-1.39, 4.931, -13.547], [-11.943, 0.187, -13.009], [-8.92, 0.136, -12.993], [-5.915, 0.133, -12.912], [-2.921, 0.233, -12.897], [-10.453, 2.214, -12.566], [-1.432, 2.204, -12.486], [-4.446, 2.276, -12.322], [-7.437, 2.291, -12.254], [-5.895, 4.275, -11.566], [-10.445, 6.286, -11.147], [-7.41, 6.24, -11.09], [-1.342, 6.335, -11.104], [-4.414, 6.272, -11.033], [-1.194, 3.84, -10.724], [-10.765, 3.86, -10.724], [-9.158, 1.47, -10.431], [-5.954, 3.544, -9.055], [-0.204, 6.811, -8.767], [-4.111, 6.894, -8.643], [-7.968, 6.863, -8.61], [-2.05, 3.436, -8.487], [-9.983, 3.446, -8.426], [-6.034, 1.277, -7.858], [-10.172, 1.016, -7.842], [-7.878, 4.543, -7.786], [-2.096, 1.087, -7.792], [-4.098, 4.597, -7.778], [-0.039, 4.574, -7.706], [-6.02, 1.158, -5.325], [-8.027, 4.634, -5.325], [-2.007, 1.158, -5.325], [-4.013, 4.634, -5.325], [-10.033, 1.158, -5.325], [0.0, 4.634, -5.325], [-4.013, 2.317, -4.506], [-6.02, 5.793, -4.506], [0.0, 2.317, -4.506], [-2.007, 5.793, -4.506], [-8.027, 2.317, -4.506], [-10.033, 5.793, -4.506], [-4.013, 2.317, -2.048], [-6.02, 5.793, -2.048], [0.0, 2.317, -2.048], [-2.007, 5.793, -2.048], [-8.027, 2.317, -2.048], [-10.033, 5.793, -2.048], [-2.007, 3.476, -1.229], [-4.013, 6.951, -1.229], [-10.033, 3.476, -1.229], [0.0, 6.951, -1.229], [-6.02, 3.476, -1.229], [-8.027, 6.951, -1.229], [-2.007, 3.476, 1.229], [-4.013, 6.951, 1.229], [-10.033, 3.476, 1.229], [0.0, 6.951, 1.229], [-6.02, 3.476, 1.229], [-8.027, 6.951, 1.229], [0.0, 4.634, 2.048], [-2.007, 1.158, 2.048], [-8.027, 4.634, 2.048], [-10.033, 1.158, 2.048], [-4.013, 4.634, 2.048], [-6.02, 1.158, 2.048], [0.0, 4.634, 4.506], [-2.007, 1.158, 4.506], [-8.027, 4.634, 4.506], [-10.033, 1.158, 4.506], [-4.013, 4.634, 4.506], [-6.02, 1.158, 4.506], [-10.033, 5.793, 5.325], [0.0, 2.317, 5.325], [-6.02, 5.793, 5.325], [-8.027, 2.317, 5.325], [-2.007, 5.793, 5.325], [-4.013, 2.317, 5.325], [-5.972, 5.698, 7.758], [-2.019, 5.767, 7.768], [-4.175, 2.396, 7.793], [0.01, 2.386, 7.797], [-8.012, 2.465, 7.802], [-9.961, 5.78, 7.853], [-4.003, 0.04, 8.478], [-7.871, 0.102, 8.485], [-0.014, 0.016, 8.512], [-2.086, 3.403, 8.596], [-10.027, 3.51, 8.868], [-6.094, 3.539, 8.985], [-9.678, 6.941, 10.759], [-6.854, 0.042, 10.833], [-3.6, 0.295, 10.876], [-0.713, 0.136, 10.879], [-11.126, 2.217, 10.97], [-2.204, 2.596, 11.013], [-8.309, 2.355, 11.342], [-9.74, 4.391, 11.785], [-6.572, 4.181, 11.78], [-0.438, 4.319, 11.978], [-3.836, 4.31, 12.02], [-5.22, 6.354, 12.602], [-2.145, 6.113, 12.625], [-8.187, 6.212, 12.747], [-11.169, 6.372, 12.715], [-3.73, 1.583, 13.181], [-0.683, 1.518, 13.245], [-6.746, 1.438, 13.304], [-9.746, 1.427, 13.455], [-8.208, 3.51, 13.99], [-2.202, 3.498, 13.986], [-5.237, 3.531, 14.001], [-11.195, 3.523, 13.999], [-3.697, 5.627, 14.65], [-6.705, 5.582, 14.713], [-0.689, 5.595, 14.686], [-9.706, 5.614, 14.733], [-2.202, 0.758, 15.311], [-5.198, 0.776, 15.333], [-8.205, 0.74, 15.41], [-11.251, 0.753, 15.404], [-3.695, 2.835, 16.026], [-6.705, 2.832, 16.057], [-9.704, 2.823, 16.029], [-0.693, 2.83, 16.044], [-2.195, 4.929, 16.724], [-5.191, 4.938, 16.749], [-8.21, 4.914, 16.746], [-11.225, 4.918, 16.744], [-3.696, 0.069, 17.395], [-6.694, 0.06, 17.425], [-9.719, 0.057, 17.442], [-0.7, 0.054, 17.408], [-2.2, 2.152, 18.095], [-5.198, 2.152, 18.108], [-8.207, 2.149, 18.11], [-11.228, 2.151, 18.108], [-3.699, 4.245, 18.806], [-6.698, 4.238, 18.809], [-9.717, 4.223, 18.786], [-0.697, 4.233, 18.793], [-2.202, 6.307, 19.467], [-5.197, 6.32, 19.495], [-8.204, 6.305, 19.462], [-11.228, 6.309, 19.457], [-3.707, 1.475, 20.164], [-6.694, 1.475, 20.157], [-9.712, 1.476, 20.13], [-0.702, 1.472, 20.128]]}}, {"contact_face": "(110)", "contact_strains_percent": [5.3, -0.3], "area_angstrom2": 111.6, "formula": "Ge121Ru56Ti59", "electron_barrier_eV": 0.36, "hole_barrier_eV": 0.29, "interface_energy_J_per_m2": 1.28, "rough_electron_barriers_at_the_semiconductors_upper_and_lower_faces_from_the_field_in_its_middle_eV": [0.49, 0.24], "depth_of_the_deepest_atom_whose_bonding_differs_from_the_bulks_angstrom": 4.0, "k_mesh": [4, 4, 1], "largest_force_eV_per_angstrom": 0.043, "relaxation_settled": true, "thickest_mixed_layer_angstrom": 2.5, "contact_atoms": 115, "contact_atoms_over_3.6_angstrom_from_the_semiconductors": 76, "structure_from_the_learned_potential": {"lattice_angstrom": [[-2.007, 10.427, 0.0], [-10.033, -3.476, 0.0], [1.734, -2.412, 39.183]], "species": ["Ti", "Ti", "Ti", "Ti", "Ti", "Ti", "Ti", "Ru", "Ti", "Ru", "Ru", "Ru", "Ru", "Ru", "Ru", "Ru", "Ru", "Ti", "Ru", "Ru", "Ru", "Ti", "Ru", "Ru", "Ru", "Ti", "Ti", "Ti", "Ru", "Ti", "Ti", "Ti", "Ge", "Ge", "Ge", "Ge", "Ge", "Ge", "Ge", "Ge", "Ge", "Ge", "Ge", "Ge", "Ti", "Ti", "Ge", "Ge", "Ge", "Ge", "Ge", "Ge", "Ge", "Ge", "Ge", "Ge", "Ge", "Ge", "Ge", "Ge", "Ge", "Ge", "Ge", "Ge", "Ge", "Ge", "Ge", "Ge", "Ge", "Ge", "Ge", "Ge", "Ge", "Ge", "Ge", "Ge", "Ge", "Ge", "Ge", "Ge", "Ge", "Ge", "Ge", "Ge", "Ge", "Ge", "Ge", "Ge", "Ge", "Ge", "Ge", "Ge", "Ge", "Ge", "Ge", "Ge", "Ge", "Ge", "Ge", "Ge", "Ge", "Ge", "Ge", "Ge", "Ge", "Ge", "Ge", "Ge", "Ge", "Ge", "Ge", "Ge", "Ge", "Ge", "Ge", "Ge", "Ge", "Ge", "Ge", "Ge", "Ge", "Ge", "Ge", "Ge", "Ge", "Ge", "Ge", "Ge", "Ge", "Ge", "Ge", "Ge", "Ge", "Ge", "Ge", "Ge", "Ge", "Ge", "Ge", "Ge", "Ge", "Ge", "Ti", "Ti", "Ge", "Ge", "Ge", "Ge", "Ge", "Ge", "Ge", "Ge", "Ge", "Ge", "Ge", "Ge", "Ti", "Ti", "Ti", "Ti", "Ru", "Ru", "Ti", "Ru", "Ru", "Ti", "Ti", "Ru", "Ge", "Ru", "Ru", "Ru", "Ru", "Ru", "Ru", "Ru", "Ru", "Ru", "Ru", "Ru", "Ti", "Ti", "Ti", "Ti", "Ti", "Ti", "Ti", "Ti", "Ti", "Ti", "Ti", "Ti", "Ti", "Ti", "Ti", "Ti", "Ru", "Ru", "Ru", "Ru", "Ru", "Ru", "Ru", "Ru", "Ti", "Ti", "Ti", "Ti", "Ti", "Ti", "Ti", "Ti", "Ru", "Ru", "Ru", "Ru", "Ru", "Ru", "Ru", "Ru", "Ti", "Ti", "Ti", "Ti", "Ti", "Ti", "Ti", "Ti", "Ru", "Ru", "Ru", "Ru", "Ru", "Ru", "Ru", "Ru"], "cartesian_positions_angstrom": [[-10.518, 3.992, -15.392], [-6.226, 2.686, -15.36], [-9.732, 7.032, -15.369], [-5.439, 5.756, -15.323], [-1.247, 4.419, -15.316], [-1.965, 1.375, -15.3], [-6.975, -0.346, -15.282], [-7.963, 4.875, -15.392], [-4.703, 8.781, -15.274], [-8.73, 1.82, -15.322], [-2.194, 9.63, -15.317], [-3.748, 3.562, -15.296], [-9.481, -1.218, -15.302], [-7.214, 7.922, -15.293], [-4.492, 0.514, -15.264], [-2.952, 6.594, -15.252], [-10.057, 5.46, -13.35], [-8.354, 3.43, -13.298], [-5.935, 4.237, -13.261], [-2.285, -0.158, -13.236], [-1.626, 2.95, -13.225], [-7.621, 6.389, -13.216], [-10.815, 2.444, -13.214], [-7.305, -1.902, -13.202], [-5.08, 7.256, -13.183], [-4.144, 1.982, -13.161], [-9.806, -2.732, -13.16], [-9.171, 0.31, -13.156], [-6.683, 1.195, -13.096], [-4.796, -0.977, -13.06], [-2.586, 8.169, -13.058], [-3.381, 5.017, -13.026], [-10.676, 4.085, -11.28], [-5.75, 5.717, -11.25], [-9.996, 6.797, -11.274], [-5.866, 2.835, -11.209], [-7.432, -0.38, -11.162], [-8.76, 2.12, -11.159], [-10.245, -1.054, -11.132], [-7.478, 7.894, -11.08], [-3.101, 3.005, -11.055], [-3.401, 0.408, -10.996], [-3.438, 6.705, -10.954], [-0.852, -0.104, -10.948], [-1.266, 4.801, -10.883], [-8.132, 4.949, -10.708], [-10.115, 3.47, -8.78], [-5.979, 3.375, -8.726], [-7.913, -0.096, -8.7], [-7.967, 7.001, -8.699], [-2.032, 3.456, -8.658], [-3.941, 0.004, -8.61], [-2.055, 10.364, -8.586], [-3.964, 6.933, -8.575], [-8.017, 4.565, -7.896], [-9.946, 1.129, -7.87], [-8.015, -2.382, -7.808], [-4.026, 4.61, -7.776], [-5.982, 1.098, -7.784], [-5.967, 8.102, -7.785], [-2.0, 8.087, -7.732], [-1.984, 1.169, -7.728], [-8.027, -2.317, -5.325], [-10.033, 1.158, -5.325], [-6.02, 8.11, -5.325], [-6.02, 1.158, -5.325], [-8.027, 4.634, -5.325], [-2.007, 8.11, -5.325], [-2.007, 1.158, -5.325], [-4.013, 4.634, -5.325], [-6.02, -1.158, -4.506], [-8.027, 2.317, -4.506], [-4.013, 9.268, -4.506], [-4.013, 2.317, -4.506], [-6.02, 5.793, -4.506], [-10.033, 5.793, -4.506], [-10.033, -1.158, -4.506], [-2.007, 5.793, -4.506], [-6.02, -1.158, -2.048], [-8.027, 2.317, -2.048], [-4.013, 9.268, -2.048], [-4.013, 2.317, -2.048], [-6.02, 5.793, -2.048], [-10.033, 5.793, -2.048], [-10.033, -1.158, -2.048], [-2.007, 5.793, -2.048], [-4.013, 0.0, -1.229], [-6.02, 3.476, -1.229], [-2.007, 10.427, -1.229], [-2.007, 3.476, -1.229], [-4.013, 6.951, -1.229], [-8.027, 6.951, -1.229], [-8.027, 0.0, -1.229], [-10.033, 3.476, -1.229], [-4.013, 0.0, 1.229], [-6.02, 3.476, 1.229], [-2.007, 10.427, 1.229], [-2.007, 3.476, 1.229], [-4.013, 6.951, 1.229], [-8.027, 6.951, 1.229], [-8.027, 0.0, 1.229], [-10.033, 3.476, 1.229], [-2.007, 1.158, 2.048], [-4.013, 4.634, 2.048], [-8.027, -2.317, 2.048], [-10.033, 1.158, 2.048], [-2.007, 8.11, 2.048], [-6.02, 8.11, 2.048], [-6.02, 1.158, 2.048], [-8.027, 4.634, 2.048], [-2.007, 1.158, 4.506], [-4.013, 4.634, 4.506], [-8.027, -2.317, 4.506], [-10.033, 1.158, 4.506], [-2.007, 8.11, 4.506], [-6.02, 8.11, 4.506], [-6.02, 1.158, 4.506], [-8.027, 4.634, 4.506], [-10.033, -1.158, 5.325], [-2.007, 5.793, 5.325], [-6.02, -1.158, 5.325], [-8.027, 2.317, 5.325], [-10.033, 5.793, 5.325], [-4.013, 9.268, 5.325], [-4.013, 2.317, 5.325], [-6.02, 5.793, 5.325], [-10.059, -1.033, 7.741], [-8.015, 2.368, 7.774], [-6.008, -1.135, 7.774], [-10.07, 5.887, 7.794], [-2.072, 5.826, 7.79], [-6.117, 5.838, 7.791], [-3.927, 2.372, 7.805], [-4.018, 9.347, 7.856], [-10.062, 3.524, 8.485], [-8.008, 0.031, 8.546], [-5.978, 3.453, 8.641], [-10.032, -3.278, 8.724], [-4.105, 6.96, 8.651], [-4.061, 0.056, 8.689], [-8.079, 7.034, 8.772], [-1.95, 3.588, 8.834], [-5.373, 5.501, 10.798], [-4.531, 8.331, 10.898], [-10.482, 7.41, 10.903], [-10.04, 3.341, 10.915], [-1.333, 0.82, 11.001], [-8.014, -0.336, 10.977], [-10.436, 0.598, 11.02], [-6.229, 2.672, 11.077], [-3.54, 3.536, 11.187], [-7.168, 7.602, 11.137], [-7.891, 4.835, 11.189], [-4.048, 0.183, 11.191], [-2.024, 8.821, 11.198], [-2.811, 6.255, 11.341], [-10.096, 5.313, 12.954], [-6.62, 0.89, 12.997], [-7.31, -2.09, 13.03], [-1.63, 2.674, 13.063], [-4.163, 1.825, 13.11], [-8.366, 3.096, 13.137], [-10.926, 2.233, 13.137], [-4.816, -1.251, 13.146], [-9.873, -3.006, 13.161], [-2.311, -0.435, 13.176], [-5.864, 4.051, 13.219], [-7.543, 6.177, 13.225], [-5.085, 6.985, 13.266], [-9.162, 0.065, 13.218], [-3.411, 4.839, 13.342], [-2.688, 7.859, 13.381], [-9.732, 6.795, 15.246], [-6.975, -0.6, 15.237], [-1.993, 1.149, 15.26], [-6.246, 2.44, 15.257], [-10.499, 3.753, 15.276], [-1.238, 4.182, 15.294], [-4.766, 8.543, 15.354], [-5.512, 5.502, 15.365], [-9.496, -1.468, 15.232], [-8.748, 1.57, 15.245], [-4.506, 0.283, 15.268], [-8.049, 4.613, 15.281], [-2.189, 9.395, 15.307], [-7.236, 7.675, 15.309], [-3.73, 3.3, 15.335], [-3.01, 6.356, 15.392], [-6.628, 0.922, 17.424], [-10.866, 2.225, 17.438], [-1.589, 2.663, 17.436], [-5.887, 3.969, 17.442], [-10.129, 5.273, 17.44], [-5.139, 7.02, 17.484], [-7.384, -2.115, 17.423], [-2.364, -0.372, 17.432], [-4.884, -1.239, 17.444], [-9.119, 0.054, 17.427], [-9.875, -2.983, 17.433], [-4.116, 1.789, 17.435], [-8.377, 3.1, 17.435], [-3.357, 4.829, 17.467], [-7.642, 6.15, 17.453], [-2.603, 7.877, 17.464], [-8.756, 1.576, 19.567], [-2.983, 6.359, 19.586], [-3.734, 3.314, 19.575], [-8.008, 4.624, 19.577], [-2.236, 9.405, 19.58], [-7.266, 7.668, 19.586], [-9.506, -1.464, 19.572], [-4.491, 0.277, 19.573], [-7.0, -0.598, 19.578], [-1.223, 4.183, 19.58], [-1.978, 1.147, 19.579], [-6.245, 2.443, 19.573], [-10.51, 3.751, 19.582], [-5.495, 5.492, 19.592], [-9.763, 6.794, 19.585], [-4.747, 8.536, 19.591], [-10.899, 2.235, 21.715], [-5.118, 7.013, 21.727], [-5.858, 3.97, 21.703], [-10.145, 5.274, 21.715], [-2.357, -0.368, 21.718], [-7.381, -2.112, 21.722], [-1.608, 2.665, 21.713], [-6.621, 0.93, 21.69], [-9.137, 0.056, 21.714], [-3.352, 4.837, 21.728], [-4.103, 1.795, 21.702], [-8.383, 3.1, 21.697], [-2.615, 7.88, 21.732], [-7.624, 6.151, 21.726], [-9.89, -2.981, 21.723], [-4.862, -1.246, 21.728]]}, "structure_relaxed_in_r2scan": {"lattice_angstrom": [[-2.007, 10.427, 0.0], [-10.033, -3.476, 0.0], [1.7, -2.427, 39.086]], "species": ["Ti", "Ti", "Ti", "Ti", "Ti", "Ti", "Ti", "Ru", "Ti", "Ru", "Ru", "Ru", "Ru", "Ru", "Ru", "Ru", "Ru", "Ti", "Ru", "Ru", "Ru", "Ti", "Ru", "Ru", "Ru", "Ti", "Ti", "Ti", "Ru", "Ti", "Ti", "Ti", "Ge", "Ge", "Ge", "Ge", "Ge", "Ge", "Ge", "Ge", "Ge", "Ge", "Ge", "Ge", "Ti", "Ti", "Ge", "Ge", "Ge", "Ge", "Ge", "Ge", "Ge", "Ge", "Ge", "Ge", "Ge", "Ge", "Ge", "Ge", "Ge", "Ge", "Ge", "Ge", "Ge", "Ge", "Ge", "Ge", "Ge", "Ge", "Ge", "Ge", "Ge", "Ge", "Ge", "Ge", "Ge", "Ge", "Ge", "Ge", "Ge", "Ge", "Ge", "Ge", "Ge", "Ge", "Ge", "Ge", "Ge", "Ge", "Ge", "Ge", "Ge", "Ge", "Ge", "Ge", "Ge", "Ge", "Ge", "Ge", "Ge", "Ge", "Ge", "Ge", "Ge", "Ge", "Ge", "Ge", "Ge", "Ge", "Ge", "Ge", "Ge", "Ge", "Ge", "Ge", "Ge", "Ge", "Ge", "Ge", "Ge", "Ge", "Ge", "Ge", "Ge", "Ge", "Ge", "Ge", "Ge", "Ge", "Ge", "Ge", "Ge", "Ge", "Ge", "Ge", "Ge", "Ge", "Ge", "Ge", "Ge", "Ge", "Ti", "Ti", "Ge", "Ge", "Ge", "Ge", "Ge", "Ge", "Ge", "Ge", "Ge", "Ge", "Ge", "Ge", "Ti", "Ti", "Ti", "Ti", "Ru", "Ru", "Ti", "Ru", "Ru", "Ti", "Ti", "Ru", "Ge", "Ru", "Ru", "Ru", "Ru", "Ru", "Ru", "Ru", "Ru", "Ru", "Ru", "Ru", "Ti", "Ti", "Ti", "Ti", "Ti", "Ti", "Ti", "Ti", "Ti", "Ti", "Ti", "Ti", "Ti", "Ti", "Ti", "Ti", "Ru", "Ru", "Ru", "Ru", "Ru", "Ru", "Ru", "Ru", "Ti", "Ti", "Ti", "Ti", "Ti", "Ti", "Ti", "Ti", "Ru", "Ru", "Ru", "Ru", "Ru", "Ru", "Ru", "Ru", "Ti", "Ti", "Ti", "Ti", "Ti", "Ti", "Ti", "Ti", "Ru", "Ru", "Ru", "Ru", "Ru", "Ru", "Ru", "Ru"], "cartesian_positions_angstrom": [[-10.495, 3.998, -15.375], [-6.204, 2.697, -15.334], [-9.7, 7.042, -15.365], [-5.406, 5.771, -15.312], [-1.235, 4.43, -15.296], [-1.94, 1.39, -15.292], [-6.946, -0.341, -15.267], [-7.934, 4.89, -15.354], [-4.668, 8.8, -15.26], [-8.708, 1.834, -15.3], [-2.175, 9.658, -15.291], [-3.722, 3.573, -15.258], [-9.459, -1.195, -15.28], [-7.18, 7.939, -15.278], [-4.458, 0.524, -15.228], [-2.929, 6.607, -15.234], [-10.026, 5.506, -13.331], [-8.344, 3.464, -13.271], [-5.925, 4.228, -13.217], [-2.246, -0.143, -13.211], [-1.606, 2.944, -13.2], [-7.566, 6.399, -13.229], [-10.788, 2.49, -13.181], [-7.249, -1.894, -13.15], [-5.055, 7.268, -13.168], [-4.102, 2.002, -13.167], [-9.774, -2.712, -13.19], [-9.155, 0.347, -13.212], [-6.651, 1.195, -13.049], [-4.761, -0.976, -13.058], [-2.556, 8.175, -13.057], [-3.323, 5.058, -13.039], [-10.608, 4.159, -11.28], [-5.683, 5.718, -11.246], [-9.882, 6.852, -11.269], [-5.9, 2.811, -11.204], [-7.526, -0.367, -11.17], [-8.72, 2.115, -11.141], [-10.234, -0.99, -11.102], [-7.316, 7.86, -11.062], [-3.067, 3.034, -11.016], [-3.357, 0.399, -10.97], [-3.357, 6.758, -10.939], [-0.826, -0.055, -10.941], [-1.237, 4.875, -10.86], [-8.077, 4.981, -10.655], [-10.169, 3.44, -8.78], [-6.01, 3.394, -8.728], [-7.932, -0.114, -8.691], [-7.995, 6.972, -8.68], [-2.08, 3.446, -8.615], [-3.96, 0.008, -8.6], [-2.071, 10.359, -8.584], [-4.008, 6.935, -8.579], [-8.063, 4.544, -7.874], [-9.971, 1.105, -7.886], [-8.031, -2.399, -7.81], [-4.063, 4.624, -7.769], [-6.002, 1.111, -7.791], [-5.999, 8.103, -7.778], [-2.034, 8.084, -7.728], [-1.997, 1.158, -7.722], [-8.027, -2.317, -5.325], [-10.033, 1.158, -5.325], [-6.02, 8.11, -5.325], [-6.02, 1.158, -5.325], [-8.027, 4.634, -5.325], [-2.007, 8.11, -5.325], [-2.007, 1.158, -5.325], [-4.013, 4.634, -5.325], [-6.02, -1.158, -4.506], [-8.027, 2.317, -4.506], [-4.013, 9.268, -4.506], [-4.013, 2.317, -4.506], [-6.02, 5.793, -4.506], [-10.033, 5.793, -4.506], [-10.033, -1.158, -4.506], [-2.007, 5.793, -4.506], [-6.02, -1.158, -2.048], [-8.027, 2.317, -2.048], [-4.013, 9.268, -2.048], [-4.013, 2.317, -2.048], [-6.02, 5.793, -2.048], [-10.033, 5.793, -2.048], [-10.033, -1.158, -2.048], [-2.007, 5.793, -2.048], [-4.013, 0.0, -1.229], [-6.02, 3.476, -1.229], [-2.007, 10.427, -1.229], [-2.007, 3.476, -1.229], [-4.013, 6.951, -1.229], [-8.027, 6.951, -1.229], [-8.027, 0.0, -1.229], [-10.033, 3.476, -1.229], [-4.013, 0.0, 1.229], [-6.02, 3.476, 1.229], [-2.007, 10.427, 1.229], [-2.007, 3.476, 1.229], [-4.013, 6.951, 1.229], [-8.027, 6.951, 1.229], [-8.027, 0.0, 1.229], [-10.033, 3.476, 1.229], [-2.007, 1.158, 2.048], [-4.013, 4.634, 2.048], [-8.027, -2.317, 2.048], [-10.033, 1.158, 2.048], [-2.007, 8.11, 2.048], [-6.02, 8.11, 2.048], [-6.02, 1.158, 2.048], [-8.027, 4.634, 2.048], [-2.007, 1.158, 4.506], [-4.013, 4.634, 4.506], [-8.027, -2.317, 4.506], [-10.033, 1.158, 4.506], [-2.007, 8.11, 4.506], [-6.02, 8.11, 4.506], [-6.02, 1.158, 4.506], [-8.027, 4.634, 4.506], [-10.033, -1.158, 5.325], [-2.007, 5.793, 5.325], [-6.02, -1.158, 5.325], [-8.027, 2.317, 5.325], [-10.033, 5.793, 5.325], [-4.013, 9.268, 5.325], [-4.013, 2.317, 5.325], [-6.02, 5.793, 5.325], [-10.036, -1.064, 7.756], [-8.014, 2.339, 7.763], [-5.995, -1.16, 7.775], [-10.046, 5.861, 7.795], [-2.056, 5.83, 7.792], [-6.094, 5.839, 7.799], [-3.904, 2.37, 7.837], [-4.006, 9.332, 7.847], [-10.037, 3.51, 8.51], [-7.993, 0.012, 8.56], [-5.989, 3.435, 8.639], [-10.006, -3.324, 8.705], [-4.08, 6.964, 8.654], [-4.047, 0.05, 8.687], [-8.066, 7.009, 8.781], [-1.896, 3.596, 8.837], [-5.345, 5.542, 10.815], [-4.536, 8.327, 10.9], [-10.483, 7.439, 10.904], [-10.029, 3.272, 10.933], [-1.336, 0.799, 11.031], [-7.916, -0.307, 11.0], [-10.394, 0.598, 11.001], [-6.268, 2.707, 11.069], [-3.601, 3.535, 11.235], [-7.17, 7.632, 11.129], [-7.892, 4.84, 11.212], [-4.068, 0.179, 11.216], [-2.013, 8.819, 11.213], [-2.846, 6.28, 11.355], [-10.112, 5.302, 12.99], [-6.646, 0.936, 13.045], [-7.331, -2.075, 13.075], [-1.644, 2.669, 13.133], [-4.185, 1.811, 13.103], [-8.361, 3.092, 13.159], [-10.94, 2.252, 13.149], [-4.845, -1.214, 13.153], [-9.902, -2.994, 13.188], [-2.315, -0.451, 13.224], [-5.874, 4.069, 13.244], [-7.544, 6.206, 13.216], [-5.1, 6.993, 13.266], [-9.21, 0.068, 13.212], [-3.408, 4.82, 13.335], [-2.723, 7.886, 13.386], [-9.742, 6.81, 15.241], [-7.001, -0.58, 15.234], [-2.003, 1.15, 15.275], [-6.264, 2.454, 15.27], [-10.51, 3.764, 15.267], [-1.238, 4.178, 15.297], [-4.772, 8.56, 15.369], [-5.525, 5.498, 15.369], [-9.504, -1.461, 15.251], [-8.77, 1.574, 15.258], [-4.514, 0.297, 15.287], [-8.058, 4.619, 15.29], [-2.183, 9.407, 15.321], [-7.237, 7.688, 15.314], [-3.744, 3.31, 15.36], [-3.014, 6.362, 15.383], [-6.642, 0.931, 17.401], [-10.88, 2.228, 17.417], [-1.593, 2.663, 17.42], [-5.899, 3.969, 17.426], [-10.133, 5.278, 17.418], [-5.137, 7.025, 17.468], [-7.387, -2.108, 17.4], [-2.366, -0.36, 17.426], [-4.891, -1.227, 17.424], [-9.128, 0.062, 17.407], [-9.886, -2.973, 17.416], [-4.127, 1.795, 17.422], [-8.387, 3.104, 17.412], [-3.37, 4.834, 17.448], [-7.644, 6.155, 17.423], [-2.607, 7.886, 17.444], [-8.766, 1.578, 19.534], [-2.988, 6.362, 19.555], [-3.74, 3.317, 19.543], [-8.013, 4.629, 19.54], [-2.241, 9.406, 19.544], [-7.269, 7.672, 19.551], [-9.508, -1.461, 19.543], [-4.499, 0.278, 19.543], [-7.007, -0.593, 19.543], [-1.234, 4.186, 19.546], [-1.987, 1.15, 19.55], [-6.255, 2.447, 19.54], [-10.518, 3.758, 19.546], [-5.503, 5.496, 19.558], [-9.768, 6.8, 19.543], [-4.752, 8.538, 19.556], [-10.909, 2.235, 21.666], [-5.12, 7.012, 21.683], [-5.862, 3.975, 21.653], [-10.151, 5.276, 21.661], [-2.364, -0.368, 21.672], [-7.387, -2.114, 21.674], [-1.613, 2.667, 21.67], [-6.628, 0.926, 21.642], [-9.143, 0.053, 21.663], [-3.361, 4.843, 21.677], [-4.115, 1.793, 21.663], [-8.387, 3.104, 21.647], [-2.625, 7.885, 21.681], [-7.633, 6.156, 21.673], [-9.898, -2.982, 21.674], [-4.867, -1.252, 21.682]]}}], "notes_on_the_results": {"notes": ["the chemical potentials given are in the middle of the range that the two crystals allow; the search could add or remove atoms at those, as if from a reservoir, and the interface energy includes what that gained; had the two crystals been their only source, with pure elements left over, the same cells would give about 1.4 J/m², or less if those elements reacted in turn", "at electron barriers under 0.28 eV the Fermi level is inside r²SCAN's own conduction band, whose electrons may hold the barrier up", "at hole barriers under 0.02 eV the Fermi level is inside r²SCAN's own valence band, whose holes may hold the barrier up", "in 2 of its 3 cells the two crystals have mixed, so the interface isn't abrupt: the barrier there is that of the mixed layer found, and not of the contact's own crystal and face, and the interface energy includes the heat of that reaction, as far as this thin cell and short search let it go"]}, "run_times": ["structure search with the learned potential PET-MAD, 5 runs (107 to 236 atoms): 550 to 909 s each on 16 vCPUs (AMD EPYC).", "r²SCAN relaxation in our DFT code, 2 runs (161 to 163 atoms): 281 to 585 s each on 16 vCPUs (AMD EPYC).", "r²SCAN single point in our DFT code (161 atoms): 1,671 s on 16 vCPUs (Intel Xeon).", "r²SCAN single point in our DFT code (163 atoms): 211 s on 16 vCPUs (AMD EPYC).", "r²SCAN relaxation in our DFT code (236 atoms): 419 s on 60 vCPUs (AMD EPYC).", "r²SCAN single point in our DFT code (236 atoms): 940 s on 60 vCPUs (AMD EPYC)."]}